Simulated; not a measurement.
{"pair": "Sn–Te", "atomic_numbers": [50, 52], "series": ["Short-range repulsion between Sn and another atom", "Short-range repulsion between Te and another atom"], "about": "The energy of two neutral atoms as they're pushed together, over that of the separate atoms in the same method. It sets how an ion scatters and slows in plasma etching, sputtering and implantation. Each value is that of the lowest electronic state found with the nuclei at rest. A real collision can be too fast to stay in that state, and can eject electrons, and in a solid the neighbours change the last few eV.", "method": "All-electron calculations in PySCF, spin-unrestricted, with scalar relativity (spin-free X2C), Gaussian nuclei, density fitting and no spin–orbit coupling. The basis is Dyall's uncontracted all-electron triple-zeta one, to which we added even-tempered diffuse functions, and d and f functions in its gaps. It has no counterpoise correction. Of the functionals, r²SCAN is the main one, and only ωB97M-V has a term for dispersion.", "search": "At each distance r²SCAN searched the spins and the numbers of filled σ, π, δ and φ orbitals, in the like double-zeta basis, with real orbitals and the symmetry C2v. It moved one electron at a time, tried the neighbouring distances' configurations and orbitals, and tried opposite spins on the two atoms. The other methods ranked up to twelve of its configurations within 2 eV of its lowest, in that basis. Its own lowest few and each of theirs were then run in the triple-zeta basis, where each method gives its lowest. They all start from r²SCAN's orbitals, so they can miss a state that it puts higher or lacks, as where Hartree–Fock would part the two spins further, or slide into another of the same symmetry. No solution's stability was tested, so one may be a saddle point, and too high. For each free atom, up to eight within 2 eV were run in every method. A d-block atom was also run from every high-spin filling of its s and d orbitals, and of their hybrids. Under about 100 eV, Hartree–Fock then made a like search of its own for the pair, and gives the lower of its two results. MP2 and CCSD(T) weren't run on that search's states.", "correlated_methods": "CCSD(T) is unrestricted MP2 in the triple-zeta basis, plus the difference between CCSD(T) and MP2 in the double-zeta one, without its highest empty orbitals. For the pair it's the lowest over the configurations that are lowest in r²SCAN, ωB97M-V or MP2. A run with an amplitude over 0.6 has broken down, and isn't counted, for the pair or for an atom. CCSD(T) also needs the same Hartree–Fock determinant in both bases. So under 100 eV it isn't given where a jump in the difference between their MP2 correlation energies suggests otherwise, as at about 0.2% of points. MP2 and CCSD(T) correlate the outer 30 of the 102 electrons, and are given only at distances where a gap still lies between those and the rest. In MP2 tests of four heavy pairs that freeze shallow shells, that raised the repulsion by up to 4% at 20 to 110 eV, and by up to 16% at a few eV.", "formulas": "ZBL, Kr–C and Molière aren't calculations of this pair. They're the general screened Coulomb formulas that simulators of sputtering and implantation use, with the last two on Firsov's screening length, as in SDTrimSP's manual (Mutzke et al., report IPP 2019-02).", "numerical_checks": "A sample of 89 pairs was searched again, about twice as widely. Atoms with open d shells are the hardest to search, and there is one such atom in 39 of those pairs, and two in 14. Of the sample's 1845 distances, the second search was over 0.05 eV lower at 5 (at worst by 0.08 eV, for Mg–La at 2.2 Å, or 4% of its energy of 2.11 eV), and the first at 4 (at worst by 0.12 eV, for Br–Zr at 2 Å, or 7.1% of its energy of -1.67 eV). At 24 test geometries of 12 pairs, a much finer grid, exact integrals on the same density, and dropping fewer nearly dependent functions each moved r²SCAN's repulsion by at most 0.004 eV, and at most 0.7%.", "lab_check": "This sort of pair hasn't been checked against measurements, which we have only for pairs of noble gases. Pairs of noble gases missed our check against 26 curves of 14 pairs, which were fitted to the scattering of fast beams between 1954 and 1974, and mostly come from one review (Leonas, Sov. Phys. Usp. 15, 266 (1973)). At the middles of those curves, from 0.4 to 78 eV, r²SCAN's closest approach is off by a mean 5.4% (the mark was 5%, the signed mean is +3.7% and the worst 13%), CCSD(T)'s by 5.4% and the ZBL formula's by 9.7%. In its changes between pairs, of a mean 0.61 Å, r²SCAN is off by 21% (the mark was a third), with the right sign in 219 of the 222 over 0.1 Å.", "free_atoms_in_r²SCAN": {"Sn": {"spin": 2, "highest_filled_level_eV": -4.41}, "Te": {"spin": 2, "highest_filled_level_eV": -5.5}}, "energies_eV": [{"distance_Å": 0.35, "r²SCAN": 9508.2, "LDA": 9480.6, "PBE0": 9501.9, "ωB97M-V": 9507.7, "Hartree–Fock": 9523.9, "ZBL": 9891.8, "Kr–C": 9103.6, "Molière": 10308.9}, {"distance_Å": 0.4, "r²SCAN": 6644.4, "LDA": 6621.9, "PBE0": 6640.4, "ωB97M-V": 6645.1, "Hartree–Fock": 6660.8, "ZBL": 6817.2, "Kr–C": 6228.6, "Molière": 7376.8}, {"distance_Å": 0.45, "r²SCAN": 4827.2, "LDA": 4806.5, "PBE0": 4824.3, "ωB97M-V": 4828.6, "Hartree–Fock": 4847.5, "ZBL": 4831.2, "Kr–C": 4376.2, "Molière": 5391.4}, {"distance_Å": 0.5, "r²SCAN": 3582.0, "LDA": 3562.5, "PBE0": 3579.4, "ωB97M-V": 3583.6, "Hartree–Fock": 3604.6, "ZBL": 3501.9, "Kr–C": 3143.0, "Molière": 4002.1}, {"distance_Å": 0.6, "r²SCAN": 2029.7, "LDA": 2014.7, "PBE0": 2028.4, "ωB97M-V": 2032.3, "Hartree–Fock": 2050.2, "ZBL": 1939.2, "Kr–C": 1708.5, "Molière": 2279.3}, {"distance_Å": 0.7, "r²SCAN": 1188.7, "LDA": 1177.7, "PBE0": 1188.3, "ωB97M-V": 1191.4, "Hartree–Fock": 1205.5, "ZBL": 1132.0, "Kr–C": 979.4, "Molière": 1338.5}, {"distance_Å": 0.8, "r²SCAN": 744.6, "LDA": 735.2, "PBE0": 744.3, "ωB97M-V": 746.9, "Hartree–Fock": 759.5, "ZBL": 687.2, "Kr–C": 583.4, "Molière": 803.1}, {"distance_Å": 0.9, "r²SCAN": 475.3, "LDA": 467.8, "PBE0": 474.8, "ωB97M-V": 476.8, "Hartree–Fock": 486.8, "MP2": 477.2, "CCSD(T)": 479.4, "ZBL": 430.4, "Kr–C": 357.3, "Molière": 489.6}, {"distance_Å": 1.0, "r²SCAN": 301.1, "LDA": 295.4, "PBE0": 300.6, "ωB97M-V": 301.9, "Hartree–Fock": 308.9, "MP2": 301.6, "CCSD(T)": 303.2, "ZBL": 276.6, "Kr–C": 223.4, "Molière": 302.3}, {"distance_Å": 1.1, "r²SCAN": 191.9, "LDA": 187.4, "PBE0": 191.5, "ωB97M-V": 192.4, "Hartree–Fock": 197.4, "MP2": 191.5, "CCSD(T)": 192.8, "ZBL": 181.9, "Kr–C": 141.8, "Molière": 188.5}, {"distance_Å": 1.2, "r²SCAN": 123.9, "LDA": 120.3, "PBE0": 123.6, "ωB97M-V": 124.2, "Hartree–Fock": 128.1, "MP2": 123.1, "CCSD(T)": 124.2, "ZBL": 122.0, "Kr–C": 91.11, "Molière": 118.5}, {"distance_Å": 1.3, "r²SCAN": 80.99, "LDA": 77.97, "PBE0": 80.76, "ωB97M-V": 81.19, "Hartree–Fock": 84.52, "MP2": 80.06, "CCSD(T)": 81.03, "ZBL": 83.41, "Kr–C": 59.07, "Molière": 75.04}, {"distance_Å": 1.4, "r²SCAN": 53.27, "LDA": 50.67, "PBE0": 53.12, "ωB97M-V": 53.41, "Hartree–Fock": 56.42, "MP2": 52.35, "CCSD(T)": 53.23, "ZBL": 57.98, "Kr–C": 38.58, "Molière": 47.8}, {"distance_Å": 1.5, "r²SCAN": 34.86, "LDA": 32.55, "PBE0": 34.74, "ωB97M-V": 34.94, "Hartree–Fock": 37.76, "MP2": 34.0, "CCSD(T)": 34.8, "ZBL": 40.92, "Kr–C": 25.35, "Molière": 30.6}, {"distance_Å": 1.6, "r²SCAN": 22.32, "LDA": 20.24, "PBE0": 22.22, "ωB97M-V": 22.36, "Hartree–Fock": 25.03, "MP2": 21.55, "CCSD(T)": 22.28, "ZBL": 29.28, "Kr–C": 16.74, "Molière": 19.68}, {"distance_Å": 1.8, "r²SCAN": 7.564, "LDA": 5.856, "PBE0": 7.497, "ωB97M-V": 7.584, "Hartree–Fock": 10.0, "MP2": 6.999, "CCSD(T)": 7.574, "ZBL": 15.54, "Kr–C": 7.393, "Molière": 8.231}, {"distance_Å": 2.0, "r²SCAN": 0.446, "LDA": -0.98, "PBE0": 0.42, "ωB97M-V": 0.51, "Hartree–Fock": 2.71, "MP2": 0.072, "CCSD(T)": 0.513, "ZBL": 8.576, "Kr–C": 3.307, "Molière": 3.486}, {"distance_Å": 2.2, "r²SCAN": -2.761, "LDA": -3.997, "PBE0": -2.746, "ωB97M-V": -2.613, "Hartree–Fock": -0.566, "MP2": -2.981, "CCSD(T)": -2.652, "ZBL": 4.876, "Kr–C": 1.495, "Molière": 1.491}, {"distance_Å": 2.4, "r²SCAN": -3.928, "LDA": -5.054, "PBE0": -3.878, "ωB97M-V": -3.673, "Hartree–Fock": -1.72, "MP2": -4.038, "CCSD(T)": -3.798, "ZBL": 2.835, "Kr–C": 0.681, "Molière": 0.643}], "closest_approach": {"about": "The turning point of a head-on collision with that energy in the centre-of-mass frame, by interpolating each method's energies.", "values": [{"energy_eV": 1, "distance_Å": {"r²SCAN": 1.977, "LDA": 1.924, "PBE0": 1.976, "ωB97M-V": 1.979, "Hartree–Fock": 2.081, "MP2": 1.961, "CCSD(T)": 1.979, "ZBL": 2.802, "Kr–C": 2.302, "Molière": 2.295}, "formulas'_errors_in_%_of_r²SCAN's_distance": {"ZBL": 41.7, "Kr–C": 16.5, "Molière": 16.1}, "of_the_methods_but_Hartree–Fock": {"spread_in_%_of_r²SCAN's_distance": 2.8, "against_ZBL": "all stop the atoms closer together"}}, {"energy_eV": 3, "distance_Å": {"r²SCAN": 1.909, "LDA": 1.866, "PBE0": 1.908, "ωB97M-V": 1.91, "Hartree–Fock": 1.988, "MP2": 1.896, "CCSD(T)": 1.91, "ZBL": 2.379, "Kr–C": 2.024, "Molière": 2.035}, "formulas'_errors_in_%_of_r²SCAN's_distance": {"ZBL": 24.6, "Kr–C": 6.0, "Molière": 6.6}, "of_the_methods_but_Hartree–Fock": {"spread_in_%_of_r²SCAN's_distance": 2.3, "against_ZBL": "all stop the atoms closer together"}}, {"energy_eV": 10, "distance_Å": {"r²SCAN": 1.755, "LDA": 1.725, "PBE0": 1.754, "ωB97M-V": 1.755, "Hartree–Fock": 1.8, "MP2": 1.744, "CCSD(T)": 1.755, "ZBL": 1.947, "Kr–C": 1.726, "Molière": 1.755}, "formulas'_errors_in_%_of_r²SCAN's_distance": {"ZBL": 11.0, "Kr–C": -1.7, "Molière": 0.0}, "of_the_methods_but_Hartree–Fock": {"spread_in_%_of_r²SCAN's_distance": 1.7, "against_ZBL": "all stop the atoms closer together"}}, {"energy_eV": 30, "distance_Å": {"r²SCAN": 1.534, "LDA": 1.518, "PBE0": 1.534, "ωB97M-V": 1.535, "Hartree–Fock": 1.557, "MP2": 1.528, "CCSD(T)": 1.534, "ZBL": 1.593, "Kr–C": 1.46, "Molière": 1.504}, "formulas'_errors_in_%_of_r²SCAN's_distance": {"ZBL": 3.8, "Kr–C": -4.9, "Molière": -2.0}, "of_the_methods_but_Hartree–Fock": {"spread_in_%_of_r²SCAN's_distance": 1.1, "against_ZBL": "all stop the atoms closer together"}}, {"energy_eV": 100, "distance_Å": {"r²SCAN": 1.25, "LDA": 1.242, "PBE0": 1.249, "ωB97M-V": 1.251, "Hartree–Fock": 1.259, "MP2": 1.248, "CCSD(T)": 1.25, "ZBL": 1.252, "Kr–C": 1.179, "Molière": 1.237}, "formulas'_errors_in_%_of_r²SCAN's_distance": {"ZBL": 0.1, "Kr–C": -5.7, "Molière": -1.0}, "of_the_methods_but_Hartree–Fock": {"spread_in_%_of_r²SCAN's_distance": 0.7, "against_ZBL": "all stop the atoms closer together"}}, {"energy_eV": 300, "distance_Å": {"r²SCAN": 1.001, "LDA": 0.997, "PBE0": 1.0, "ωB97M-V": 1.001, "Hartree–Fock": 1.006, "MP2": 1.001, "CCSD(T)": 1.002, "ZBL": 0.981, "Kr–C": 0.937, "Molière": 1.002}, "formulas'_errors_in_%_of_r²SCAN's_distance": {"ZBL": -2.0, "Kr–C": -6.4, "Molière": 0.1}, "of_the_methods_but_Hartree–Fock": {"spread_in_%_of_r²SCAN's_distance": 0.6, "against_ZBL": "all stop the atoms farther apart"}}, {"energy_eV": 1000, "distance_Å": {"r²SCAN": 0.736, "LDA": 0.734, "PBE0": 0.736, "ωB97M-V": 0.736, "Hartree–Fock": 0.739, "ZBL": 0.724, "Kr–C": 0.696, "Molière": 0.757}, "formulas'_errors_in_%_of_r²SCAN's_distance": {"ZBL": -1.6, "Kr–C": -5.4, "Molière": 2.8}, "of_the_methods_but_Hartree–Fock": {"spread_in_%_of_r²SCAN's_distance": 0.4, "against_ZBL": "all stop the atoms farther apart"}}, {"energy_eV": 3000, "distance_Å": {"r²SCAN": 0.53, "LDA": 0.529, "PBE0": 0.53, "ωB97M-V": 0.531, "Hartree–Fock": 0.532, "ZBL": 0.525, "Kr–C": 0.507, "Molière": 0.55}, "formulas'_errors_in_%_of_r²SCAN's_distance": {"ZBL": -1.0, "Kr–C": -4.4, "Molière": 3.8}, "of_the_methods_but_Hartree–Fock": {"spread_in_%_of_r²SCAN's_distance": 0.2, "against_ZBL": "all stop the atoms farther apart"}}]}, "momentum_transfer_cross_section": {"about": "The classical scattering integral of 1 − cos θ over the impact area, at that energy in the centre-of-mass frame, by our own quadrature. A calculated curve counts only where it's positive, so the pair's attraction is left out. The nuclear stopping is the energy that the moving atom loses to one at rest, integrated over the impact area, and so is that area times half its loss in a head-on collision. It's for the elements' mean masses, and leaves out electronic stopping.", "values": [{"energy_eV": 100, "area_Å²": {"r²SCAN": 5.64, "LDA": 5.56, "PBE0": 5.63, "ωB97M-V": 5.64, "Hartree–Fock": 5.73, "MP2": 5.61, "CCSD(T)": 5.64, "ZBL": 5.68, "Kr–C": 4.97, "Molière": 5.4}, "formulas'_errors_in_%_of_r²SCAN's_area": {"ZBL": 0.6, "Kr–C": -12.0, "Molière": -4.3}, "nuclear_stopping": {"Sn on Te": {"energy_in_the_laboratory_eV": 193, "eV_Å²": {"r²SCAN": 544.0, "ZBL": 547.0}}, "Te on Sn": {"energy_in_the_laboratory_eV": 207, "eV_Å²": {"r²SCAN": 584.0, "ZBL": 588.0}}}}, {"energy_eV": 300, "area_Å²": {"r²SCAN": 3.68, "LDA": 3.64, "PBE0": 3.67, "ωB97M-V": 3.68, "Hartree–Fock": 3.71, "MP2": 3.67, "CCSD(T)": 3.68, "ZBL": 3.56, "Kr–C": 3.22, "Molière": 3.63}, "formulas'_errors_in_%_of_r²SCAN's_area": {"ZBL": -3.3, "Kr–C": -12.3, "Molière": -1.2}, "nuclear_stopping": {"Sn on Te": {"energy_in_the_laboratory_eV": 579, "eV_Å²": {"r²SCAN": 1060.0, "ZBL": 1030.0}}, "Te on Sn": {"energy_in_the_laboratory_eV": 622, "eV_Å²": {"r²SCAN": 1140.0, "ZBL": 1110.0}}}}, {"energy_eV": 1000, "area_Å²": {"r²SCAN": 2.1, "LDA": 2.08, "PBE0": 2.1, "ωB97M-V": 2.1, "Hartree–Fock": 2.12, "ZBL": 2.0, "Kr–C": 1.84, "Molière": 2.16}, "formulas'_errors_in_%_of_r²SCAN's_area": {"ZBL": -4.8, "Kr–C": -12.2, "Molière": 2.8}, "nuclear_stopping": {"Sn on Te": {"energy_in_the_laboratory_eV": 1930, "eV_Å²": {"r²SCAN": 2020.0, "ZBL": 1930.0}}, "Te on Sn": {"energy_in_the_laboratory_eV": 2075, "eV_Å²": {"r²SCAN": 2170.0, "ZBL": 2070.0}}}}, {"energy_eV": 3000, "area_Å²": {"r²SCAN": 1.13, "LDA": 1.12, "PBE0": 1.12, "ωB97M-V": 1.13, "Hartree–Fock": 1.13, "ZBL": 1.09, "Kr–C": 1.02, "Molière": 1.21}, "formulas'_errors_in_%_of_r²SCAN's_area": {"ZBL": -2.9, "Kr–C": -9.7, "Molière": 7.1}, "nuclear_stopping": {"Sn on Te": {"energy_in_the_laboratory_eV": 5791, "eV_Å²": {"r²SCAN": 3250.0, "ZBL": 3160.0}}, "Te on Sn": {"energy_in_the_laboratory_eV": 6225, "eV_Å²": {"r²SCAN": 3500.0, "ZBL": 3390.0}}}}]}, "electronic_states": {"about": "In r²SCAN. The screening is the energy as a share of the bare nuclei's repulsion. The spin is the excess of electrons with one spin over those with the other, or 2S. Where S² is well over S(S + 1), the determinant mixes several spin states, and its spin needn't be the true ground state's. Other methods' spins are given where their lowest configuration's differs. A dipole is positive if the second atom's end is. The next configuration's energy is over the lowest's, and is given only where one that was run lies within 1 eV. It has to differ in its numbers of σ, π, δ or φ electrons, or of doubly filled orbitals.", "values": [{"distance_Å": 0.35, "screening": 0.0889, "electrons": "38 σ, 40 π, 20 δ, 4 φ", "spin": 0, "S²": 0.0, "highest_filled_level_eV": -6.44, "dipole_D": 0.0, "starts_tried": 4}, {"distance_Å": 0.4, "screening": 0.071, "electrons": "38 σ, 40 π, 20 δ, 4 φ", "spin": 0, "S²": 0.0, "highest_filled_level_eV": -6.44, "dipole_D": 0.09, "starts_tried": 5}, {"distance_Å": 0.45, "screening": 0.058, "electrons": "38 σ, 40 π, 20 δ, 4 φ", "spin": 0, "S²": 0.0, "highest_filled_level_eV": -5.7, "dipole_D": 0.63, "starts_tried": 7}, {"distance_Å": 0.5, "screening": 0.0478, "electrons": "38 σ, 40 π, 20 δ, 4 φ", "spin": 0, "S²": 0.0, "highest_filled_level_eV": -5.59, "dipole_D": 1.05, "starts_tried": 15}, {"distance_Å": 0.6, "screening": 0.0325, "electrons": "38 σ, 43 π, 20 δ, 1 φ", "spin": 2, "S²": 2.86, "highest_filled_level_eV": -4.8, "dipole_D": -0.13, "spin_in_other_methods": {"Hartree–Fock": 6}, "next_configuration_eV": 0.54, "starts_tried": 26}, {"distance_Å": 0.7, "screening": 0.0222, "electrons": "39 σ, 45 π, 18 δ", "spin": 4, "S²": 6.01, "highest_filled_level_eV": -3.46, "dipole_D": 0.61, "next_configuration_eV": 0.61, "starts_tried": 28}, {"distance_Å": 0.8, "screening": 0.0159, "electrons": "40 σ, 46 π, 16 δ", "spin": 2, "S²": 2.12, "highest_filled_level_eV": -3.13, "dipole_D": -0.38, "next_configuration_eV": 0.21, "starts_tried": 27}, {"distance_Å": 0.9, "screening": 0.0114, "electrons": "42 σ, 44 π, 16 δ", "spin": 0, "S²": 0.0, "highest_filled_level_eV": -2.58, "dipole_D": 0.13, "next_configuration_eV": 0.53, "starts_tried": 16}, {"distance_Å": 1.0, "screening": 0.00804, "electrons": "42 σ, 44 π, 16 δ", "spin": 0, "S²": 0.0, "highest_filled_level_eV": -2.83, "dipole_D": 0.76, "starts_tried": 14}, {"distance_Å": 1.1, "screening": 0.00564, "electrons": "42 σ, 44 π, 16 δ", "spin": 0, "S²": 0.0, "highest_filled_level_eV": -3.27, "dipole_D": 1.07, "starts_tried": 8}, {"distance_Å": 1.2, "screening": 0.00397, "electrons": "42 σ, 44 π, 16 δ", "spin": 0, "S²": 0.0, "highest_filled_level_eV": -3.68, "dipole_D": 1.17, "starts_tried": 12}, {"distance_Å": 1.3, "screening": 0.00281, "electrons": "42 σ, 44 π, 16 δ", "spin": 0, "S²": 0.0, "highest_filled_level_eV": -4.02, "dipole_D": 1.16, "starts_tried": 10}, {"distance_Å": 1.4, "screening": 0.00199, "electrons": "42 σ, 44 π, 16 δ", "spin": 0, "S²": 0.0, "highest_filled_level_eV": -4.31, "dipole_D": 1.11, "starts_tried": 10}, {"distance_Å": 1.5, "screening": 0.0014, "electrons": "42 σ, 44 π, 16 δ", "spin": 0, "S²": 0.0, "highest_filled_level_eV": -4.58, "dipole_D": 1.02, "starts_tried": 10}, {"distance_Å": 1.6, "screening": 0.000954, "electrons": "42 σ, 44 π, 16 δ", "spin": 0, "S²": 0.0, "highest_filled_level_eV": -4.84, "dipole_D": 0.89, "starts_tried": 10}, {"distance_Å": 1.8, "screening": 0.000364, "electrons": "42 σ, 44 π, 16 δ", "spin": 0, "S²": 0.0, "highest_filled_level_eV": -5.32, "dipole_D": 0.46, "starts_tried": 10}, {"distance_Å": 2.0, "screening": 2.38e-05, "electrons": "42 σ, 44 π, 16 δ", "spin": 0, "S²": 0.0, "highest_filled_level_eV": -5.74, "dipole_D": -0.17, "starts_tried": 10}, {"distance_Å": 2.2, "screening": -0.000162, "electrons": "42 σ, 44 π, 16 δ", "spin": 0, "S²": 0.0, "highest_filled_level_eV": -6.06, "dipole_D": -0.95, "starts_tried": 10}, {"distance_Å": 2.4, "screening": -0.000252, "electrons": "42 σ, 44 π, 16 δ", "spin": 0, "S²": 0.0, "highest_filled_level_eV": -6.25, "dipole_D": -1.78, "starts_tried": 16}]}, "convergence_with_the_basis": [{"distance_Å": 0.5, "r²SCAN_eV": {"double_zeta": 3624.0, "triple_zeta": 3582.0, "quadruple_zeta": 3554.0}, "triple_over_quadruple_in_%": 0.8}, {"distance_Å": 1.0, "r²SCAN_eV": {"double_zeta": 305.6, "triple_zeta": 301.1, "quadruple_zeta": 300.2}, "triple_over_quadruple_in_%": 0.3}, {"distance_Å": 1.5, "r²SCAN_eV": {"double_zeta": 35.23, "triple_zeta": 34.86, "quadruple_zeta": 34.65}, "triple_over_quadruple_in_%": 0.6}, {"distance_Å": 1.8, "r²SCAN_eV": {"double_zeta": 7.66, "triple_zeta": 7.564, "quadruple_zeta": 7.495}, "triple_over_quadruple_in_%": 0.9}], "against_VASP": {"about": "How close VASP's PAW files can come. These are other runs than those above: r²SCAN without spin and with Fermi smearing of 0.3 eV, for the pair and its atoms, so that both codes treat spin and occupations alike. The values are free energies. VASP had its PBE-made files, a cubic box of 11 Å and the stated cutoff. Its error is against PySCF with all electrons, and includes those of its frozen cores, its overlapping spheres, its cutoff and its box, and that of PySCF's basis. The box's reached 3.5% in tests with Cs, at 3 eV. VASP's error is given as a percentage only where the all-electron repulsion is over 3 eV. A null is a run that didn't converge or finish, as VASP's may not where its spheres overlap far.", "values": [{"distance_Å": 1.1, "all_electrons_eV": 192.0, "VASP_eV": {"Sn and Te at 400 eV": 115.1, "Sn_d and Te at 400 eV": 101.1, "Sn_sv_GW and Te_sv_GW at 900 eV": 185.2}, "error_in_%": {"Sn and Te at 400 eV": -40.0, "Sn_d and Te at 400 eV": -47.3, "Sn_sv_GW and Te_sv_GW at 900 eV": -3.5}}, {"distance_Å": 1.2, "all_electrons_eV": 123.9, "VASP_eV": {"Sn and Te at 400 eV": 89.95, "Sn_d and Te at 400 eV": 78.93, "Sn_sv_GW and Te_sv_GW at 900 eV": 123.9}, "error_in_%": {"Sn and Te at 400 eV": -27.4, "Sn_d and Te at 400 eV": -36.3, "Sn_sv_GW and Te_sv_GW at 900 eV": 0.0}}, {"distance_Å": 1.3, "all_electrons_eV": 81.02, "VASP_eV": {"Sn and Te at 400 eV": 68.81, "Sn_d and Te at 400 eV": 61.36, "Sn_sv_GW and Te_sv_GW at 900 eV": 83.1}, "error_in_%": {"Sn and Te at 400 eV": -15.1, "Sn_d and Te at 400 eV": -24.3, "Sn_sv_GW and Te_sv_GW at 900 eV": 2.6}}, {"distance_Å": 1.4, "all_electrons_eV": 53.31, "VASP_eV": {"Sn and Te at 400 eV": 51.16, "Sn_d and Te at 400 eV": 46.32, "Sn_sv_GW and Te_sv_GW at 900 eV": 54.79}, "error_in_%": {"Sn and Te at 400 eV": -4.0, "Sn_d and Te at 400 eV": -13.1, "Sn_sv_GW and Te_sv_GW at 900 eV": 2.8}}, {"distance_Å": 1.5, "all_electrons_eV": 34.9, "VASP_eV": {"Sn and Te at 400 eV": 36.43, "Sn_d and Te at 400 eV": 33.15, "Sn_sv_GW and Te_sv_GW at 900 eV": 35.42}, "error_in_%": {"Sn and Te at 400 eV": 4.4, "Sn_d and Te at 400 eV": -5.0, "Sn_sv_GW and Te_sv_GW at 900 eV": 1.5}}, {"distance_Å": 1.6, "all_electrons_eV": 22.36, "VASP_eV": {"Sn and Te at 400 eV": 24.45, "Sn_d and Te at 400 eV": 22.23, "Sn_sv_GW and Te_sv_GW at 900 eV": 22.4}, "error_in_%": {"Sn and Te at 400 eV": 9.3, "Sn_d and Te at 400 eV": -0.6, "Sn_sv_GW and Te_sv_GW at 900 eV": 0.2}}, {"distance_Å": 1.8, "all_electrons_eV": 7.611, "VASP_eV": {"Sn and Te at 400 eV": 8.45, "Sn_d and Te at 400 eV": 7.68, "Sn_sv_GW and Te_sv_GW at 900 eV": 7.516}, "error_in_%": {"Sn and Te at 400 eV": 11.0, "Sn_d and Te at 400 eV": 0.9, "Sn_sv_GW and Te_sv_GW at 900 eV": -1.2}}, {"distance_Å": 2.0, "all_electrons_eV": 0.494, "VASP_eV": {"Sn and Te at 400 eV": 0.608, "Sn_d and Te at 400 eV": 0.448, "Sn_sv_GW and Te_sv_GW at 900 eV": 0.44}}, {"distance_Å": 2.2, "all_electrons_eV": -2.713, "VASP_eV": {"Sn and Te at 400 eV": -2.736, "Sn_d and Te at 400 eV": -2.75, "Sn_sv_GW and Te_sv_GW at 900 eV": -2.739}}, {"distance_Å": 2.4, "all_electrons_eV": -3.887, "VASP_eV": {"Sn and Te at 400 eV": -3.912, "Sn_d and Te at 400 eV": -3.903, "Sn_sv_GW and Te_sv_GW at 900 eV": -3.899}}]}, "run_times": ["a free atom's levels in PySCF, in r²SCAN and then Hartree–Fock, to choose its frozen core, 2 runs (1 atoms): 5 to 9 s each on 16 vCPUs (AMD EPYC).", "all-electron runs of a free atom in PySCF: a search of its configurations in r²SCAN, and then LDA, PBE0, ωB97M-V, Hartree–Fock, MP2 and CCSD(T), 2 runs (1 atoms): 31 to 67 s each on 16 vCPUs (AMD EPYC).", "all-electron runs of the pair at each distance in PySCF: a search of its configurations in r²SCAN, and then LDA, PBE0, ωB97M-V, Hartree–Fock, MP2 and CCSD(T) (2 atoms): 4,918 s on 32 vCPUs (Intel Xeon).", "a search of the pair's configurations, in all-electron Hartree–Fock in PySCF (2 atoms): 553 s on 32 vCPUs (Intel Xeon).", "all-electron r²SCAN single points without spin in PySCF, of the pair and its atoms (2 atoms): 186 s on 16 vCPUs (Intel Xeon)."]}